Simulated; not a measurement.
{"formula": "K3SmAs2S8", "space_group": "C2/c", "property": "the gap in a hybrid whose exact exchange follows the crystal's screening at every distance", "method": {"name": "a range-separated dielectric-dependent hybrid, starting from the crystal as relaxed in r²SCAN+rVV10", "program": "dft", "run_in": "DD-RSH-CAM", "in_general": "DD-RSH-CAM (Chen et al., 2018, Phys. Rev. Materials 2, 073803) has full exact exchange at short range, and at long range a share 1/ε∞, by r²SCAN. Elements beyond Ni bring spin–orbit coupling, except beside some lanthanides. Zero-point motion is omitted. On 37 semiconductors without O or Cu, at measured cells, its mean error was 0.16 eV, and plain HSE06's 0.22. Many oxides' gaps are 0.5 to 1 eV too wide. The DFT code gives the permittivity, the screening and the levels. Our own scripts fit the range, and find the band edges, taking levels between the k-mesh's points from a like hybrid of shorter range.", "caveats": ["Our PAW files hold the 4f electrons of Sm in the core, as those of a trivalent ion, so its 4f moments and levels are left out unless a method treats that shell by name."]}, "notes": ["The 4f electrons of Sm are held in the core, so this is the gap between the other bands, and any 4f level inside it is missed. The hybrid's stated error wasn't measured on such crystals.", "The DFT code can't include spin–orbit coupling with that core."], "values": {"band_gap_by_DD-RSH-CAM_in_eV": 3.82, "excess_of_the_least_direct_gap_over_the_band_gap_by_DD-RSH-CAM_in_eV": 0.15, "electronic_permittivity_by_r²SCAN": 4.05, "inverse_range_of_the_screening_in_Å⁻¹": 1.21}, "structure": {"cell": {"a": 10.365, "b": 18.595, "c": 8.753, "beta": 116.46}, "sites": [["K", "4a", 0, 0, 0], ["K", "4e", 0, 0.2362, 0.25], ["K", "4e", 0, 0.4957, 0.25], ["Sm", "4e", 0, 0.7435, 0.25], ["As", "8f", 0.219, 0.3785, 0.1047], ["S", "8f", 0.0118, 0.3576, 0.5161], ["S", "8f", 0.1833, 0.1755, 0.6488], ["S", "8f", 0.2005, 0.1714, 0.0618], ["S", "8f", 0.2456, 0.0085, 0.872]], "relaxed_in": "r²SCAN+rVV10", "starting_structure": "a measured one from the Crystallography Open Database"}, "notes_on_the_results": {"notes": ["The DFT code calculated the crystal as relaxed in r²SCAN+rVV10, with no atom moved, and made its orbitals self-consistent in the dielectric-dependent hybrid DD-RSH-CAM. Here its share of exact exchange falls from 100% at short range to 24.7% at long range, and the rest is PBE's. The share is half way down when two electrons are 0.39 Å apart.", "The share at long range is the inverse of the electronic permittivity, which by perturbation theory in r²SCAN is 4.05, the mean of the principal values 3.52, 4.29 and 4.33.", "The inverse range, μ = 1.21 Å⁻¹, is fitted to the screening, as calculated at 1706 wavevectors in the random-phase approximation on r²SCAN's bands.", "Band gap in DD-RSH-CAM, without spin–orbit coupling: 3.82 eV, indirect, from the zone-boundary point k = (0, 1, 0) to Γ. The least direct gap is 3.97 eV, at the zone-boundary point k = (0, 1, 0). Here k is in the reciprocal axes of the conventional cell."]}, "run_times": {"this_calculation": ["r²SCAN DFPT permittivity and Born charges with their ground state (28 atoms, 3×3×3 k-mesh, 4×4×4 k-mesh for the field's response in a reduced basis): 4.9 min on 16 vCPUs (AMD EPYC).", "RPA@r²SCAN dielectric matrix at one q-point with its ground state (28 atoms, 1 k-point, 3,150 empty bands, 100 eV screening cutoff): 3.2 min on 16 vCPUs (AMD EPYC).", "DD-RSH-CAM single point (28 atoms, 12 k-points): 72 s on 32 vCPUs (AMD EPYC).", "DD-RSH-CAM's screened stand-in single point with band energies (28 atoms, 12 k-points, bands at 3 k-points): 1.8 min on 32 vCPUs (AMD EPYC).", "Together these used 3.8 vCPU-hours."]}}